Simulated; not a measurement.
{"step": "NiCl* → Ni* + Cl*", "face": "NiAl(110)", "about": "Part of a network of reactions for the thermal atomic layer deposition of NiAl on itself. The slab was cut from the crystal at rev-vdW-DF2's lattice (a = 2.881 Å), and is 6.2 Å thick, with its lowest 50% of atoms held and Al and Ni outermost. In rev-vdW-DF2 it had the lowest surface energy of 8 endings of 5 low-index faces that aren't polar, each in its smallest cell, at chemical potentials midway between those of the film's equilibria with its two neighbouring solids. In rev-vdW-DF2's tests of this slab with Cl, CO and an adatom, a finer k-mesh than the energies' moved an energy of adsorption by up to 0.02 eV (1.2%), a wider cell (where the site was the same) by 0.01 eV (1.1%), and more held layers by 0.04 eV (2.9%), where the percentages are of those energies' mean size.", "method": "Plane-wave PAW DFT in our DFT code. rev-vdW-DF2 made the structures and vibrations, from starts that learned potentials proposed, and r²SCAN+rVV10, optB88-vdW and RPBE are single points on those structures. optB88-vdW is close kin to rev-vdW-DF2, so their agreement shows little, and RPBE has no dispersion, so it binds large fragments too weakly. A star marks what is adsorbed. Each fragment is alone in its cell on a clean face, where a film that grows is crowded and rough. Energies are electronic, with no zero-point energy unless they say so. The slab is Al32Ni32, with its lowest 32 atoms held, in a cell of 0.94 nm² by 22.5 Å, with a dipole correction. Its k-mesh is 2×2 shifted for structures and 3×3 for energies, which are extrapolated from a Gaussian smearing of 0.2 eV. Each energy had a search for lower electronic states. rev-vdW-DF2's also tested for a magnet, and the other methods have spin only where it found one. Wavenumbers are with the slab held still, so by the reduced mass the stretch of a bond to one of its atoms is too low, by up to about half where that atom is much the lighter. Reactants and products are each at their lowest found, and apart, from runs that aren't among those timed here. Atoms count as bonded within 1.22 times the sum of their covalent radii plus 0.1 Å, and hollows of different stacking aren't told apart.", "search": "The learned potential PET-MAD began 18 scans and 40 guesses with the bonds half made, and refined the lowest, which it also tried at 24 other places. Another learned potential climbed from 32 copies of the lowest tops. DFT tried 4 of the lowest paths, and a lower one may exist. Moves between sites and conformers are taken to be faster than the step. One calculator jumped between all these structures, which is the likely cause of any warning on its trajectory's energy.", "known_errors": ["Against 15 barriers of small molecules on Ru, Rh, Ir and NiAl, derived from measurements (three are those of functionals that match molecular beams, one of them RPBE), the mean absolute error was 0.41 eV (46% of the mean size) in rev-vdW-DF2, 0.50 (55%) in r²SCAN+rVV10, 0.35 (39%) in optB88-vdW and 0.16 (18%) in RPBE. On average rev-vdW-DF2 put the 7 from the gas 0.56 eV (77%) too low, the 5 splittings on the surface 0.29 eV (31%) too low and the 3 recombinations 0.28 eV (22%) too high. In rev-vdW-DF2, 29 differences between them of over 0.2 eV (0.87 on average) were 58% off, and 86% had the right sign. So rev-vdW-DF2 missed our pass mark (0.2 eV and 25%, with differences under 50% off and 85% right in sign). RPBE met it. Trends between faces are barely tested. No measured case had a halogen, a precursor or a large ligand, or was on Mo or a silicide.", "In all 26 whole reactions that were checked against tabulated enthalpies (of metal halides, carbonyls and RuO₄), all four methods put the way from the gaseous precursor to the film too far uphill, by a mean 1.6 to 1.9 eV a molecule (47% to 57% of the mean size). Their spread doesn't show this error, and how it's shared among the steps is unknown.", "A random 162 steps were searched again on PET-MAD alone, about three times as hard and from another seed. In rev-vdW-DF2 its top was over 0.1 eV lower (about 14% of a typical barrier) in 24, and that much higher in 11. Only 10 of the lower ones were converged saddles that lead to the products, and those were at most 0.5 eV lower.", "As a test of the program alone, VASP made r²SCAN+rVV10 single points on the same structures for 1099 steps of smaller fragments without spin. Its barriers differed from our DFT code's by a mean 0.004 eV (0.6% of their mean size), and by at most 0.03."], "outcome": "The top is a saddle that was converged on DFT's forces, with a negative curvature along its mode. DFT relaxations from its two sides gave the structures before and after it. Those could stop at 0.05 eV/Å, so either may be a shelf and no true minimum.", "top_above_the_reactants_eV": {"rev-vdW-DF2": 0.44, "r²SCAN+rVV10": 0.49, "optB88-vdW": 0.44, "RPBE": 0.5, "range": "0.06 eV, 13% of their mean size (0.05 eV without RPBE)"}, "reaction_energy_eV": {"rev-vdW-DF2": 0.4, "r²SCAN+rVV10": 0.41, "optB88-vdW": 0.42, "RPBE": 0.51, "range": "0.11 eV, 25% of their mean size (0.02 eV without RPBE)", "signs": "agree"}, "rates": {"about": "By transition-state theory, at kT/h over the highest in free energy of the top and the two sides, with no tunnelling, diffusion or count of equivalent paths. Where two fragments meet, a constant is per site, and is to be multiplied by both coverages. The adsorbate's atoms vibrate harmonically on a rigid slab, with imaginary modes and those under 50 cm⁻¹ raised to that, which understates the entropy of what is loosely bound.", "°C": [200, 300, 400], "forward": {"rev-vdW-DF2_zero_point_change_to_the_top_eV": -0.01, "rev-vdW-DF2_prefactor_over_the_top_at_300_°C_per_s": "3.7e+12", "log10_rate_constant_per_s": {"rev-vdW-DF2": [8.0, 8.8, 9.4], "r²SCAN+rVV10": [7.5, 8.4, 9.0], "optB88-vdW": [8.0, 8.8, 9.4], "RPBE": [7.4, 8.3, 9.0], "range": [0.6, 0.5, 0.4], "range_without_RPBE": [0.5, 0.4, 0.4]}}, "backward": {"rev-vdW-DF2_zero_point_change_to_the_top_eV": -0.01, "rev-vdW-DF2_prefactor_over_the_top_at_300_°C_per_s": "3.2e+12", "log10_rate_constant_per_s": {"rev-vdW-DF2": [12.1, 12.2, 12.2], "r²SCAN+rVV10": [11.7, 11.9, 12.0], "optB88-vdW": [12.4, 12.4, 12.4], "RPBE": [12.7, 12.7, 12.6], "range": [1.0, 0.8, 0.6], "range_without_RPBE": [0.7, 0.5, 0.4]}}}, "in_rev-vdW-DF2": {"apart": {"NiCl*": "Ni to 2 Al and 2 Ni; Cl to 1 Al", "Ni*": "Ni to 2 Al and 2 Ni", "Cl*": "Cl to 1 Al and 2 Ni"}, "along_the_path": {"before": {"eV_against_the_top_on_the_structures_mesh": -0.45, "parting_Ni1–Cl2_Å": 2.19, "bonded": "Ni to 2 Al and 2 Ni; Cl to 1 Al"}, "top": {"eV_against_the_top_on_the_structures_mesh": 0.0, "parting_Ni1–Cl2_Å": 3.06, "bonded": "Ni to 2 Al and 2 Ni; Cl to 1 Al and 1 Ni"}, "after": {"eV_against_the_top_on_the_structures_mesh": -0.03, "parting_Ni1–Cl2_Å": 3.57, "bonded": "Ni to 2 Al and 2 Ni; Cl to 1 Al and 2 Ni"}}, "at_the_top": {"bonds_to_the_slab_Å": {"Ni1–Ni(s)": [2.31, 2.33], "Ni1–Al(s)": [2.37, 2.46], "Cl2–Al(s)": [2.3], "Cl2–Ni(s)": [2.65]}, "bader_charge_e": -1.3, "bader_charges_e": {"Ni1": -0.57, "Cl2": -0.73}, "work_function_eV": {"clean": 4.89, "with_it": 4.86}, "d_band_centre_of_the_bonded_atoms_when_clean_eV": -1.53, "largest_move_of_a_slab_atom_Å": 0.23, "wavenumbers_cm-1": "60i 46 126 148 196 232", "structure_Å": "Ni1 0.00 0.00 1.44; Cl2 -2.71 1.29 2.06; Al(s) 1.59 -1.08 0.05; Al(s) -1.61 1.23 0.04; Ni(s) -1.01 -1.28 -0.20; Ni(s) 0.91 1.44 -0.15; Ni(s) -4.20 1.23 -0.13"}}, "run_times": ["a search for a fragment's poses with the learned potential PET-MAD (66 atoms): 94 s on 16 vCPUs (AMD EPYC).", "a search for a step's saddles with the learned potential PET-MAD (66 atoms): 391 s on 16 vCPUs (AMD EPYC).", "rev-vdW-DF2 search for a saddle and its ends in our DFT code, with the learned potential PET-MAD choosing the steps, 2 runs (66 atoms): 231 to 474 s each on 16 vCPUs (AMD EPYC).", "rev-vdW-DF2 relaxation of a slab in our DFT code (64 atoms): 23 s on 16 vCPUs (AMD EPYC).", "rev-vdW-DF2 single point on a slab in our DFT code, with a search for lower electronic states, 3 runs (64 to 66 atoms): 11 to 199 s each on 16 vCPUs (AMD EPYC).", "r²SCAN+rVV10 single point on a slab in our DFT code, with a search for lower electronic states, 2 runs (64 to 66 atoms): 71 to 98 s each on 16 vCPUs (AMD EPYC).", "optB88-vdW single point on a slab in our DFT code, with a search for lower electronic states, 2 runs (64 to 66 atoms): 18 to 25 s each on 16 vCPUs (AMD EPYC).", "RPBE single point on a slab in our DFT code, with a search for lower electronic states, 2 runs (64 to 66 atoms): 17 to 35 s each on 16 vCPUs (AMD EPYC).", "searches for saddles and their ends with a learned potential, and not DFT (66 atoms): 15 s on one shared H100.", "rev-vdW-DF2 force constants of an adsorbate by finite differences in our DFT code (66 atoms): 122 s on 16 vCPUs (AMD EPYC)."]}